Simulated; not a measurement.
{"material": "P-3m1 Zr₅Te₆(10-10) on Pm-3n Mo₃Ga(111)", "family": "joints between two conductors", "design": {"substrate": "Mo3Ga", "film": "Zr5Te6", "fit": 1}, "method": "One abrupt interface between two stoichiometric slabs in vacuum, at 0 K, with the film strained to the substrate. Indices are on the axes of each space group's standard setting. Each crystal was relaxed beforehand in r²SCAN+rVV10 in VASP. The learned potential PET-MAD ranked its faces and endings, and with D3 chose the arrangement, and but for magnetic metals and some other magnets set the film's thinning and inner displacements and each slab's far face, which DFT holds as they are. r²SCAN+rVV10 in our DFT code (PAW, 480 eV, dipole correction) relaxed up to 6 Å on each side of the interface, and the same atoms of each slab alone, for up to three pairs of endings. The values are those of the pair with the highest work of separation less the cost of its two cuts, which is the potential's less what the bare slabs gain in DFT.", "check_against_measurements": {"summary": "The works were compared with published values for 30 pairs. The 6 pairs of solid elements, whose values rest on estimated surface energies, were 0.27 J/m² off (root mean square), but the 24 of a metal on a carbide, nitride or boride, mostly measured as liquid drops and then raised by 28% (the median by which the solid metals' calculated surface energies exceed their liquids' measured surface tensions), were 1.3 J/m² too high on average, and their differences hardly beat predicting none (1.15 against 1.26 J/m²). The work functions of 41 faces, nearly all of elements, were 0.31 eV off, and 0.11 eV too low on average. Works between other compounds, and the distance, are unchecked. About a fifth of the library was added after this comparison: most of its magnets, ordered alloys and semimetals, every crystal of over 24 atoms, and those with Pr, Nd or a noble gas.", "properties": {"work of separation": {"bar": "missed, with an error in a change of 1.18 J/m², against a bar of 0.45 and 1.44 for predicting no change", "least_change_taken_as_resolved": "1.45 J/m²"}, "contact potential": {"bar": "missed, with an error in a change of 0.41 eV, against a bar of 0.30 and 0.82 for predicting no change", "least_change_taken_as_resolved": "0.45 eV"}}}, "warnings": ["Only those faces of Zr₅Te₆ that have small cells were tried, so it may have one of lower energy.", "Nothing tests how far the two crystals would react in time, or whether this interface could be grown. Other faces, endings or oxygen contents can give very different values."], "caution": "Some of these results are doubtful; see the notes after them.", "substrate": {"formula": "Mo3Ga", "space_group": "Pm-3n", "lattice_lengths_A": [4.935, 4.935, 4.935], "face": "(111)", "cells_in_the_ending": 1, "outer_planes_before_relaxing": "Mo₃, Ga at 0.7 Å, Mo₃ at 1.4 Å, Ga at 2.1 Å", "on_the_relaxed_bare_face": "each element's outermost atom lies at a depth of 0.0 Å for Mo and 0.5 Å for Ga", "bare_work_function_eV": 4.05}, "film": {"formula": "Zr5Te6", "space_group": "P-3m1", "lattice_lengths_A": [11.77, 11.77, 7.124], "face": "(10-10)", "cells_in_the_ending": 1, "outer_planes_before_relaxing": "Te₃, Zr₂ at 0.9 Å, Zr at 1.2 Å, Zr₂ at 1.5 Å", "on_the_relaxed_bare_face": "each element's outermost atom lies at a depth of 0.0 Å for Te and 1.3 Å for Zr", "note": "The lattice lengths are the unstrained crystal's, and the bare levels the strained film's.", "bare_work_function_eV": 4.23}, "fit": "1 cell of Zr₅Te₆(10-10) on 2 of Mo₃Ga(111), with [0001] along [10-1], in 84.4 Å² and 138 atoms; the film is strained by +2.7% and −2.0% in the plane and +0.3% along its normal", "values": {"work_of_separation_J_per_m2": 2.85, "shortest_distance_across_A": 2.63, "contact_potential_eV": 0.18}, "standard_errors": {"work_of_separation_J_per_m2": 0.03, "contact_potential_eV": 0.01}, "definitions": {"work_of_separation_J_per_m2": "The energy to part the interface into two relaxed slabs, with the film still strained.", "shortest_distance_across_A": "The shortest distance between an atom of the substrate and one of the film.", "contact_potential_eV": "The film's work function less the substrate's, on the bare faces that join.", "standard_errors": "Rough allowances for tied endings, a field in a slab, charge in r²SCAN's bands or a semimetal's gap on the k-mesh. They aren't statistical, and leave out the method's own error."}, "search": ["the learned potential PET-MAD, with D3's dispersion, relaxed 120 placings of 6 pairs of endings, and has a work of separation of 2.90 J/m² for this one", "Mo₃Ga ends, before relaxing and in one cell of its face, in Mo₃, Ga at 0.7 Å, Mo₃ at 1.4 Å, Ga at 2.1 Å", "Zr₅Te₆ ends, before relaxing and in one cell of its face, in Te₃, Zr₂ at 0.9 Å, Zr at 1.2 Å, Zr₂ at 1.5 Å"], "other_endings": ["in the same DFT with Zr₅Te₆ ending in another arrangement of the same planes, which ranks 0.05 J/m² behind: contact potential +0.20 eV and work of separation 2.79 J/m², with a bare work function of 4.25 eV for Zr₅Te₆ and Te–Mo nearest across (its joined cell's furthest atom, of Zr, moved 1.86 Å; less sure, for a rearranged joined cell)", "in the same DFT with Zr₅Te₆ ending in Te₃, Zr₅ at 1.2 Å, Te₃ at 2.3 Å, which ranks 0.15 J/m² behind: contact potential +0.25 eV and work of separation 2.70 J/m², with a bare work function of 4.31 eV for Zr₅Te₆ and Te–Mo nearest across (its joined cell's furthest atom, of Zr, moved 1.42 Å; less sure, for a rearranged joined cell)", "another pair of endings ties with the first, in this ranking or in the potential's alone, so its values could have come first"], "bonding": "shortest distance across 2.63 Å (Te–Mo, the film's atom first); contacts within 1.17 times their covalent radii and 0.7 Å of both atoms' shortest: Te–Mo 15.4 per nm² at 2.63–3.37 Å, Te–Ga 1.2 per nm² at 2.79 Å, Zr–Mo 21.3 per nm² at 2.79–3.25 Å, Zr–Ga 3.6 per nm² at 3.11–3.12 Å", "structure": {"cell_A": [[6.979, 0.0, 0.0], [0.0, 12.089, 0.0], [0.0, 0.0, 46.08]], "symbols": "Ga Mo Mo Mo Ga Mo Mo Mo Ga Mo Mo Mo Ga Mo Mo Mo Ga Mo Mo Mo Ga Mo Mo Mo Ga Mo Mo Mo Ga Mo Mo Mo Ga Mo Mo Mo Ga Mo Mo Mo Ga Mo Mo Mo Ga Mo Mo Mo Ga Mo Mo Mo Ga Mo Mo Mo Ga Mo Mo Mo Ga Mo Mo Mo Ga Mo Mo Mo Ga Mo Mo Mo Te Te Te Zr Zr Zr Zr Zr Te Te Te Te Te Te Zr Zr Zr Zr Zr Te Te Te Te Te Te Zr Zr Zr Zr Zr Te Te Te Te Te Te Zr Zr Zr Zr Zr Te Te Te Te Te Te Zr Zr Zr Zr Zr Te Te Te Te Te Te Zr Zr Zr Zr Zr Te Te Te", "substrate_atoms": 72, "positions_from_the_learned_potential_A": [[0.0, 0.0, 6.8], [4.41, 3.4, 7.59], [1.83, 2.12, 7.59], [4.23, 0.52, 7.59], [6.98, 4.03, 8.16], [2.69, 4.47, 8.83], [5.26, 6.13, 8.83], [6.02, 1.49, 8.83], [3.49, 2.02, 9.7], [0.87, 5.53, 10.28], [5.25, 4.03, 10.29], [0.86, 2.53, 10.28], [0.0, 0.0, 10.98], [2.61, 0.48, 11.72], [5.26, 2.02, 11.72], [2.6, 3.54, 11.72], [0.0, 4.03, 12.42], [0.87, 1.51, 13.13], [5.23, -0.0, 13.13], [4.36, 4.53, 13.13], [3.51, 2.02, 13.82], [6.11, 2.5, 14.56], [1.78, 4.03, 14.54], [6.09, 5.55, 14.55], [0.0, 12.08, 15.28], [4.38, 3.5, 16.01], [1.8, 1.99, 15.94], [4.37, 0.51, 16.01], [6.98, 4.01, 16.6], [2.58, 4.54, 17.37], [1.8, 12.05, 17.32], [6.18, 1.5, 17.42], [3.64, 2.01, 18.24], [0.7, 5.65, 18.6], [5.35, 4.0, 18.82], [1.1, 2.61, 18.63], [3.49, 6.05, 6.8], [0.92, 9.44, 7.59], [5.32, 8.17, 7.59], [0.74, 6.56, 7.59], [3.49, 10.07, 8.16], [6.18, 10.52, 8.83], [1.77, 0.09, 8.83], [2.53, 7.53, 8.83], [0.0, 8.06, 9.7], [4.36, 11.57, 10.28], [1.76, 10.08, 10.29], [4.35, 8.58, 10.28], [3.49, 6.05, 10.98], [6.1, 6.52, 11.72], [1.77, 8.07, 11.72], [6.09, 9.59, 11.72], [3.49, 10.07, 12.42], [4.36, 7.56, 13.13], [1.74, 6.04, 13.13], [0.87, 10.58, 13.13], [6.96, 8.07, 13.83], [2.59, 8.55, 14.55], [5.23, 10.09, 14.56], [2.63, 11.59, 14.54], [3.49, 6.03, 15.27], [0.86, 9.58, 15.96], [5.16, 8.05, 15.94], [0.87, 6.56, 15.92], [3.51, 10.06, 16.66], [6.0, 10.63, 17.48], [5.19, 6.0, 17.43], [2.64, 7.54, 17.39], [6.8, 8.11, 17.96], [4.19, 11.53, 18.94], [1.75, 9.82, 18.63], [4.3, 8.58, 18.85], [4.64, 5.94, 39.21], [4.46, 1.95, 39.28], [4.47, 9.93, 39.27], [6.02, 11.99, 37.72], [6.1, 8.23, 37.77], [6.09, 3.64, 37.76], [2.9, 7.77, 37.73], [2.9, 4.11, 37.75], [1.21, 10.09, 37.09], [1.22, 1.79, 37.08], [0.81, 5.94, 36.95], [4.1, 11.98, 35.73], [4.55, 7.85, 35.48], [4.52, 4.02, 35.48], [6.2, 1.73, 34.95], [6.2, 10.15, 34.95], [2.59, 5.96, 34.53], [2.65, 2.07, 34.31], [2.65, 9.78, 34.33], [0.66, 4.0, 33.51], [0.64, 7.87, 33.5], [0.85, 11.98, 33.44], [4.5, 5.94, 32.34], [4.72, 1.83, 32.27], [4.71, 10.05, 32.27], [2.7, 3.78, 31.5], [2.7, 8.09, 31.51], [2.75, 11.99, 31.24], [6.18, 4.07, 30.81], [6.18, 7.8, 30.81], [0.93, 10.01, 30.1], [0.93, 1.87, 30.09], [1.2, 5.94, 29.97], [4.69, 11.99, 29.0], [4.16, 7.91, 28.85], [4.16, 3.97, 28.84], [6.17, 5.94, 27.78], [6.17, 2.24, 27.78], [6.17, 9.64, 27.78], [2.68, 1.56, 27.77], [2.68, 10.32, 27.78], [1.19, 3.97, 26.72], [1.2, 7.91, 26.71], [0.66, 11.98, 26.56], [4.16, 5.94, 25.59], [4.43, 1.87, 25.46], [4.42, 10.01, 25.46], [6.16, 7.8, 24.69], [6.15, 4.09, 24.72], [2.56, 12.0, 24.34], [2.68, 8.2, 24.12], [2.58, 3.6, 24.2], [0.62, 10.06, 23.28], [0.59, 1.76, 23.28], [0.97, 5.96, 23.43], [4.52, 11.94, 22.08], [4.65, 7.8, 21.87], [4.52, 4.01, 22.09], [2.73, 9.91, 21.26], [2.65, 2.02, 21.15], [3.38, 5.8, 19.95], [6.15, 9.99, 20.47], [5.82, 1.75, 20.42], [0.64, 4.14, 20.77], [1.1, 7.7, 20.41], [1.09, 12.08, 19.94]], "relaxed_positions_A": [[0.0, 0.0, 6.8], [4.41, 3.4, 7.59], [1.83, 2.12, 7.59], [4.23, 0.52, 7.59], [6.98, 4.03, 8.16], [2.69, 4.47, 8.83], [5.26, 6.13, 8.83], [6.02, 1.49, 8.83], [3.49, 2.02, 9.7], [0.87, 5.53, 10.28], [5.25, 4.03, 10.29], [0.86, 2.53, 10.28], [0.0, 0.0, 10.98], [2.61, 0.48, 11.72], [5.26, 2.02, 11.72], [2.6, 3.54, 11.72], [0.0, 4.03, 12.42], [0.87, 1.51, 13.13], [5.23, 0.0, 13.13], [4.36, 4.53, 13.13], [3.51, 2.01, 13.84], [6.11, 2.51, 14.57], [1.77, 4.03, 14.56], [6.08, 5.56, 14.55], [0.02, 12.08, 15.27], [4.38, 3.51, 16.01], [1.79, 2.01, 15.95], [4.34, 0.5, 16.01], [7.0, 4.01, 16.63], [2.59, 4.55, 17.42], [1.78, 12.06, 17.34], [6.17, 1.48, 17.4], [3.65, 2.05, 18.24], [0.72, 5.65, 18.62], [5.37, 3.97, 18.84], [1.07, 2.38, 18.64], [3.49, 6.05, 6.8], [0.92, 9.44, 7.59], [5.32, 8.17, 7.59], [0.74, 6.56, 7.59], [3.49, 10.07, 8.16], [6.18, 10.52, 8.83], [1.77, 0.09, 8.83], [2.53, 7.53, 8.83], [0.0, 8.06, 9.7], [4.36, 11.57, 10.28], [1.76, 10.08, 10.29], [4.35, 8.58, 10.28], [3.49, 6.05, 10.98], [6.1, 6.52, 11.72], [1.77, 8.07, 11.72], [6.09, 9.59, 11.72], [3.49, 10.07, 12.42], [4.36, 7.56, 13.13], [1.74, 6.04, 13.13], [0.87, 10.58, 13.13], [6.97, 8.07, 13.83], [2.6, 8.56, 14.56], [5.23, 10.09, 14.57], [2.63, 11.58, 14.55], [3.47, 6.04, 15.3], [0.84, 9.57, 15.97], [5.18, 8.05, 15.96], [0.84, 6.58, 15.95], [3.52, 10.07, 16.68], [6.02, 10.7, 17.48], [5.22, 5.98, 17.44], [2.58, 7.55, 17.43], [6.77, 8.16, 18.03], [4.23, 11.61, 18.94], [1.78, 9.88, 18.66], [4.28, 8.62, 18.91], [4.71, 5.91, 39.28], [4.53, 1.92, 39.34], [4.53, 9.9, 39.34], [6.09, 11.95, 37.79], [6.17, 8.2, 37.84], [6.16, 3.61, 37.83], [2.96, 7.74, 37.8], [2.97, 4.08, 37.82], [1.28, 10.05, 37.16], [1.29, 1.76, 37.14], [0.88, 5.9, 37.01], [4.17, 11.94, 35.8], [4.62, 7.81, 35.55], [4.59, 3.99, 35.55], [6.27, 1.7, 35.02], [6.27, 10.12, 35.02], [2.65, 5.93, 34.6], [2.72, 2.03, 34.37], [2.72, 9.75, 34.4], [0.72, 3.97, 33.58], [0.71, 7.84, 33.57], [0.92, 11.94, 33.51], [4.57, 5.9, 32.4], [4.79, 1.79, 32.34], [4.78, 10.01, 32.34], [2.77, 3.74, 31.57], [2.77, 8.06, 31.58], [2.82, 11.95, 31.31], [6.25, 4.04, 30.88], [6.25, 7.77, 30.88], [1.0, 9.97, 30.17], [1.0, 1.83, 30.16], [1.27, 5.9, 30.04], [4.76, 11.95, 29.06], [4.23, 7.88, 28.92], [4.23, 3.93, 28.91], [6.24, 5.91, 27.85], [6.24, 2.21, 27.85], [6.24, 9.6, 27.84], [2.75, 1.52, 27.84], [2.75, 10.29, 27.85], [1.26, 3.94, 26.79], [1.27, 7.88, 26.77], [0.73, 11.95, 26.63], [4.23, 5.9, 25.66], [4.5, 1.83, 25.53], [4.49, 9.97, 25.53], [6.23, 7.72, 24.8], [6.22, 4.1, 24.77], [2.64, 11.96, 24.42], [2.74, 8.16, 24.17], [2.69, 3.62, 24.29], [0.68, 10.01, 23.34], [0.71, 1.77, 23.35], [1.03, 5.93, 23.42], [4.6, 11.93, 22.2], [4.71, 7.86, 21.95], [4.57, 4.02, 22.12], [2.76, 9.95, 21.33], [2.74, 1.97, 21.21], [3.62, 5.94, 19.87], [6.16, 10.0, 20.47], [5.82, 1.74, 20.45], [0.73, 4.06, 20.71], [1.22, 7.68, 20.38], [1.1, 12.09, 20.05]], "largest_force_eV_per_A": 0.074}, "notes_on_the_results": {"warnings": ["The joined cell has rearranged, moving an atom of Zr in Zr₅Te₆ by 1.5 Å, and another search could end elsewhere."]}, "run_times": ["structure search with the learned potential PET-MAD and D3 (138 atoms): 936 s on 16 vCPUs (AMD EPYC).", "r²SCAN+rVV10 relaxation of a slab in our DFT code, 7 runs (66 to 138 atoms): 68 to 656 s each on 16 vCPUs (AMD EPYC).", "r²SCAN+rVV10 single point of a slab in our DFT code, 3 runs (138 atoms): 272 to 467 s each on 60 vCPUs (Intel Xeon).", "r²SCAN+rVV10 single point of a slab in our DFT code, 4 runs (66 to 72 atoms): 99 to 214 s each on 16 vCPUs (AMD EPYC)."]}